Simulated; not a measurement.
{"formula": "Y3Co3Al", "space_group": "Cmcm", "property": "plasma frequency and Fermi velocity", "method": {"name": "r²SCAN", "program": "The DFT code and BoltzTraP2 26.3.1", "known_error": "In our tests on 28 metals, its plasma frequencies missed the measured ones by 13% in the median and were mostly too high, most of all in the magnets Fe and FeSn, at 1.7 and 2.6 times the measured."}, "notes": ["BoltzTraP2 interpolated the bands from 380 irreducible k-points. The sums over the Fermi surface are at 300 K, without spin–orbit coupling. The plasma frequency is Drude's, unscreened. All electrons are taken to have one mean free path λ, which isn't calculated. Correlations that make electrons heavier are left out.", "These are the figures of the magnetic order that is given, and can change much with that order.", "The remaining notes are on the crystal's structure and ground state.", "r²SCAN puts the magnetic metals Cr, Fe and Co too low in energy beside many of their compounds, so one that has been made can seem unstable, most of all where that element is among its competing phases.", "r²SCAN can give a metal moments that are too large, or that the real one lacks, and can choose the wrong order."], "structure": {"cell": {"a": 4.238, "b": 10.191, "c": 12.651}, "sites": [["Y", "4c", 0, -0.012, 0.25], ["Y", "8f", 0, 0.2765, 0.1062], ["Co", "4c", 0, 0.6689, 0.25], ["Co", "8f", 0, 0.4325, 0.5864], ["Al", "4a", 0, 0, 0]], "relaxed_in": "r²SCAN", "starting_structure": "a calculated one from the Alexandria database"}, "values": {"plasma_frequency_eV": 2.52, "rms_fermi_velocity_1e5_m_per_s": 2.94, "resistivity_times_mean_free_path_1e-16_ohm_m2": 25.5, "lowest_plasma_frequency_eV": 1.82, "highest_plasma_frequency_eV": 3.33, "resistivity_times_mean_free_path_along_best_axis_1e-16_ohm_m2": 15.6, "resistivity_times_mean_free_path_along_worst_axis_1e-16_ohm_m2": 42.5, "spin_polarisation_of_current_percent": 22}, "ground_state": {"method": "r²SCAN", "program": "dft", "energy_above_hull_meV_per_atom": 7, "magnetic_order": "ferromagnetic"}, "notes_on_the_results": {"notes": ["The plasma frequency is 3.33 eV along a, 2.17 along c and 1.82 along b, with a root mean square of 2.52.", "The resistivity times λ is 15.6 × 10⁻¹⁶ Ω m² along a, 33.1 along c and 42.5 along b, with a harmonic mean of 25.5.", "The mean plasma frequency is 1.97 eV for the majority spin and 1.58 eV for the minority spin, which add in squares. In these sums the two spins have 0.29 and 0.26 states per eV and atom, with root-mean-square velocities of 3.17 and 2.66 × 10⁵ m/s. With one relaxation time, the current's spin polarisation is 22%, in favour of the majority spin."]}, "run_times": {"this_property": ["r²SCAN single point with band energies, 5 runs (14 atoms, 384 k-points, spin-polarised): from 41 s (bands at 60 k-points) to 88 s (bands at 320 k-points) on 16 vCPUs (AMD EPYC), summing to 5.0 min.", "BoltzTraP2, band interpolation and Boltzmann transport, 3 runs (14 atoms, 18 bands): from 5 s (60 irreducible k-points) to 6 s (380 irreducible k-points) on 4 vCPUs (AMD EPYC), summing to 16 s.", "Together these used 82 vCPU-minutes."]}}